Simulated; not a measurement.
{"film": "amorphous In–Ga oxide (In:Ga = 2:1)", "defect": "an oxygen vacancy", "method": "Plane-wave PAW DFT in VASP 6.6.1, with the potentials In_d, Ga_d_GW, Zn, O and H, at 450 eV, in a periodic amorphous cell of about 72 metal atoms, made self-consistent at the one k-point (¼, ¼, ¼). Each run begins with a rough one in PBEsol, which in a charged cell gives a BRMIX warning, as it starts from neutral atoms. Every run is a single point at a structure that r²SCAN relaxed in our DFT code, in a cell that a learned potential had quenched. A defect's structure is a minimum from a search about one site. It needn't be the lowest there, nor its charge the stable one. The cell has one defect for about 100 O, and a uniform background cancels any charge. Its O are matched to the perfect film's by the least movement, which also names any vacant site, and a distance from the defect is from the nearest of that site and its H. r²SCAN and LAK are meta-GGAs, and HSE06 is a screened hybrid. A quadrupole coupling, as NMR sees it, is C_Q = eQV_zz/h, where V_zz is the largest principal value in size of the electric field gradient at the nucleus, with the atoms at rest and no spin. η is that tensor's asymmetry, from 0 to 1, and near 1 the sign of C_Q means little. Q is 2.85783 for ²H, −25.58 for ¹⁷O, 772 for ¹¹⁵In, 107 for ⁷¹Ga and 122 for ⁶⁷Zn, in mb (Pyykkö, Mol. Phys. 116, 1328, 2018), the last good to 8%. The cores are frozen, so their polarisation is left out. The atoms described are any H, any hydroxyl's O, the nearest metal to any H on metal and, where electrons are trapped, the nearby metal or pair of metals whose spheres gain most s electrons in r²SCAN. Beside an H, those must also match the metals that hold the electrons in our DFT code. If that leaves no O or no metal, the most changed one is added, which is that within 4 Å whose 1s level the defect moves most, up or down. In, Ga and Zn count as bonded to O within 2.65, 2.35 and 2.5 Å, and to H within 2.45, 2.2 and 2.25, and H to O within 1.3.", "film's_making": "The film is modelled by 8 cubic, periodic and stoichiometric cells of 180 atoms, with no surface and no hydrogen of their own. A learned potential cooled each from a melt, at 10 K/ps from 1,900 to 700 K, at no pressure. r²SCAN relaxed the cells to zero pressure, though a cube keeps a shear stress of about 1 GPa, and aged them: it put a vacancy (neutral, and +2) or a proton at each O, or a hydride beside each metal atom, relaxed, undid that and relaxed again, and kept any form that was over 0.04 eV lower with no O–O or metal–metal bond. A wider search can still find lower ones. A sputtered or ALD film isn't made so, and its structure may differ.", "known_errors": "Against PySCF's r²SCAN with all electrons in 11 small molecules, the gradients at In, Ga and Zn were on average 10 to 12% too small with the usual potentials, and 2 to 4% with semicore ones, which free the next s and p shells. With either they were about 4% too small at O, and 3% too large at H. In four cells of amorphous InGaZnO₄, semicore potentials raised In's by 10%, Ga's by 9% and Zn's by 4%. No value here is corrected for that. In five defects' cells with the usual potentials, a cutoff of 600 eV or four k-points moved an element's in r²SCAN by under 1% on average. No larger cell was tried, and no second code has repeated a film.", "lab_check": "Against seven measured couplings of Zn, Ga and O in crystalline oxides and hydroxides, r²SCAN's median miss was 20%, which misses our bar of 15%, LAK's 20% and HSE06's 18%. r²SCAN's were 20 to 26% too small at three Ga, 43% at the one Zn, and up to 17% too large at three O. With semicore potentials, which we tried afterwards, its median miss was 18%. We found none at In or H, or in a film.", "series": "Quadrupole couplings: oxygen vacancies in amorphous In–Ga oxide (In:Ga = 2:1)", "cell": {"name": "cell 5, site 131", "atoms_with_no_defect": "In48 Ga24 O108", "side_Å": 13.2, "film's_density_g/cm³": 6.44}, "charge": "0", "metals_about_the_vacant_site_in_the_perfect_film": "In3Ga", "atoms_within_4_Å_of_the_defect_or_described_below,_by_their_numbers_in_this_cell,_xyz_in_Å": "the vacant site: 0.00 0.00 0.00; In 29: -1.12 -1.05 1.29; O 88: -0.06 0.26 -2.02; In 19: 1.38 0.64 1.43; In 43: 1.14 -1.21 -1.32; Ga 59: -0.25 1.88 -1.28; O 125: 0.71 2.44 0.20; O 161: 2.72 -0.07 -0.28; O 164: -2.71 0.32 0.83; O 139: 0.06 -0.29 3.00; O 89: 1.38 -2.79 -0.11; O 149: -1.50 -2.84 -0.08; O 144: -1.08 2.20 2.55; O 104: -1.93 2.56 -1.60; O 75: -0.24 -2.36 -2.77; O 87: 2.71 -0.91 2.45; O 160: -2.66 -0.93 -2.50; O 72: 0.04 -3.06 2.21; O 129: 0.66 2.91 -2.61; Ga 48: 0.00 -3.94 0.56; Ga 63: -2.85 1.81 2.12; In 42: -0.88 -0.60 -3.84", "about_this_form": ["In r²SCAN this form's highest filled level lies over the conduction edge or within 0.3 eV of it, so in a larger cell the band may take its electrons."], "nuclei": [{"nucleus": "¹⁷O of atom 129", "is": "the most changed O within 4 Å", "neighbours_(and_how_many_O_each_metal_has)": "Ga at 1.87 Å (4 O), Ga at 1.91 Å (4 O), In at 2.33 Å (6 O), In at 2.37 Å (7 O)", "from_the_defect_Å": 3.96, "in_the_perfect_film": "Ga at 1.97 Å (5 O), In at 2.17 Å (6 O), Ga at 2.18 Å (5 O), In at 2.19 Å (7 O)", "moved_from_there_Å": 0.29, "in_the_perfect_film_in_r²SCAN": {"C_Q_MHz": 3.01, "η": 0.72}, "C_Q_MHz": {"r²SCAN": -3.99, "LAK": -3.84, "HSE06": -4.06}, "η": {"r²SCAN": 0.13, "LAK": 0.14, "HSE06": 0.15}}, {"nucleus": "¹¹⁵In of atom 29", "is": "a metal with a share of the trapped electrons", "neighbours": "O at 2.15, 2.16, 2.21, 2.29 and 2.50 Å; nearest metal In at 3.01 Å", "from_the_defect_Å": 2.0, "in_the_perfect_film": "O at 2.11, 2.11, 2.12, 2.17, 2.25 and 2.39 Å; nearest metal Ga at 3.15 Å", "moved_from_there_Å": 0.13, "s_electrons_gained_in_r²SCAN": 0.1, "in_the_perfect_film_in_r²SCAN": {"C_Q_MHz": -160, "η": 0.84}, "C_Q_MHz": {"r²SCAN": -160, "LAK": -172, "HSE06": -174}, "η": {"r²SCAN": 0.47, "LAK": 0.42, "HSE06": 0.44}}, {"nucleus": "¹¹⁵In of atom 19", "is": "a metal with a share of the trapped electrons", "neighbours": "O at 2.08, 2.25, 2.28, 2.28 and 2.29 Å; nearest metal In at 3.01 Å", "from_the_defect_Å": 2.08, "in_the_perfect_film": "O at 2.11, 2.19, 2.21, 2.22, 2.22 and 2.28 Å; nearest metal Ga at 3.17 Å", "moved_from_there_Å": 0.12, "s_electrons_gained_in_r²SCAN": 0.08, "in_the_perfect_film_in_r²SCAN": {"C_Q_MHz": 171, "η": 0.79}, "C_Q_MHz": {"r²SCAN": -162, "LAK": -174, "HSE06": -179}, "η": {"r²SCAN": 0.88, "LAK": 0.81, "HSE06": 0.85}}], "other_atoms_within_4_Å": {"columns": "the atom (and its neighbours), its distance from the defect in Å, C_Q in MHz in the perfect film in r²SCAN, the same here in r²SCAN, LAK and HSE06, and η here in r²SCAN", "rows": ["O 88 (In2Ga, was In2Ga2) 2.03 1.57 5.32 4.91 5.57 0.49", "In 43 (5 O, was 6 O) 2.13 200 -358 -355 -377 0.30", "Ga 59 (4 O, was 5 O) 2.29 19.6 19.3 19.6 20.2 0.32", "O 125 (In3Ga) 2.55 -1.72 2.94 2.71 3.00 0.55", "O 161 (In3Ga) 2.74 2.39 2.74 2.55 2.88 0.81", "O 164 (InGa2) 2.85 5.35 4.95 4.63 5.00 0.23", "O 139 (In4) 3.02 -1.12 -1.59 -1.39 -1.26 0.21", "O 89 (In2Ga) 3.12 4.30 4.40 3.95 4.61 0.09", "O 149 (In3Ga) 3.22 -2.14 -2.22 -2.14 -2.38 0.66", "O 144 (In2Ga) 3.54 5.35 4.97 4.70 5.22 0.13", "O 104 (In2Ga) 3.58 4.92 4.69 4.42 4.85 0.77", "O 75 (In4) 3.65 -1.80 -1.89 -1.76 -2.01 0.14", "O 87 (In4) 3.77 -1.40 -1.93 -1.77 -2.10 0.80", "O 160 (In3) 3.77 -5.16 -5.52 -5.12 -5.84 0.80", "O 72 (In3Ga) 3.77 2.17 2.72 2.51 3.01 0.69", "Ga 48 (5 O) 3.98 16.4 15.6 15.5 16.1 0.62", "Ga 63 (5 O) 3.99 12.9 -12.1 -12.2 -12.4 0.84", "In 42 (6 O) 3.99 228 204 200 211 0.33"]}, "run_times": ["r²SCAN ground state, with core levels and field gradients, in VASP, 2 runs (179 to 180 atoms): 672 to 866 s each on 16 vCPUs (AMD EPYC).", "LAK ground state, with core levels and field gradients, in VASP (179 atoms): 691 s on 16 vCPUs (AMD EPYC).", "HSE06 ground state, with core levels and field gradients, in VASP (179 atoms): 3,612 s on 16 vCPUs (AMD EPYC)."]}